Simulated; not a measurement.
{"formula": "Ca2Ge7O16", "space_group": "P-4b2", "property": "second-order optical susceptibility", "method": {"name": "r²SCAN perturbation theory to third order, for the electrons at low frequency with the ions held", "program": "The DFT code, with our own scripts for the figures over directions", "known_error": "In our tests on 17 crystals with gaps over 1.5 eV in r²SCAN, a main entry was typically 15% from the one measured with infrared light and at worst 3 times it, in NaNO₂, and small entries were far rougher."}, "notes": ["The response has local fields but no excitons, and keeps r²SCAN's own gap, which is about 3.9 eV on its k-mesh, though a mesh can miss the band edges.", "d is half of χ⁽²⁾, in Voigt's notation with x, y and z along a, b and c. Symmetry, and Kleinman's at low frequency, gives the entries that aren't listed, and all change sign in the inverted crystal.", "A powder's d is Kurtz and Perry's root mean square over orientations, which ignores phase matching. The largest d is a size, without its sign.", "Miller's ratio is the powder's d over the cube of the mean linear susceptibility.", "The remaining notes are on the crystal's structure and ground state.", "The gap in r²SCAN is typically 20 to 30% too narrow, by our tests."], "values": {"powder_d_pm_per_V": 0.25, "largest_d_with_pump_and_harmonic_polarised_alike_pm_per_V": 0.34, "light_polarised_for_that_d": "at θ = 55° from z and φ = 0° from x", "d_pm_per_V": {"d31": -0.29}, "refractive_indices_for_light_polarised": {"across c": 1.817, "along c": 1.815}, "miller_ratio_pm_per_V": 0.02}, "structure": {"cell": {"a": 11.372, "c": 4.651}, "sites": [["Ca", "4g", 0.1648, 0.6648, 0], ["Ge", "2d", 0, 0.5, 0.5], ["Ge", "4g", 0.3664, 0.8664, 0], ["Ge", "8i", 0.0666, 0.1875, 0.4904], ["O", "8i", 0.001, 0.3833, 0.2519], ["O", "8i", 0.0279, 0.2806, 0.7759], ["O", "8i", 0.0678, 0.8598, 0.3387], ["O", "8i", 0.1698, 0.2343, 0.2311]], "relaxed_in": "r²SCAN", "starting_structure": "a measured one from the Crystallography Open Database"}, "ground_state": {"method": "r²SCAN", "program": "dft", "energy_above_hull_meV_per_atom": 2, "magnetic_order": "none"}, "run_times": {"this_property": ["r²SCAN DFPT Raman tensors and χ⁽²⁾ with their ground state (50 atoms, 6 k-points, 24-point k-mesh for the density and further k-points of its own for the field's response): 6.3 min on 16 vCPUs (AMD EPYC)."]}}